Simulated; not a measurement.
{"formula": "In4GeSe4", "space_group": "Pa-3", "property": "refractive index and optical absorption", "method": {"name": "r²SCAN+rVV10 by independent particles, moved to HSE06's gap, without excitons, local fields, phonons or spin–orbit coupling", "program": "dft", "known_error": "In our tests on 54 crystals with direct gaps over 1.2 eV, it missed the refractive index measured below the gap by 3% on average, while Abbe numbers were about a quarter too high, and absorption near the edge was often only half the measured."}, "notes": ["The onsets share the error of HSE06's gap. In our tests on 150 semiconductors to which it gave 1 to 4 eV, HSE06 missed the measured gap by 0.3 eV on average, and was up to about 1 eV too narrow in ionic ones.", "The remaining notes are on the crystal's structure and ground state.", "The gap in r²SCAN+rVV10 is typically 20 to 30% too narrow, by our tests."], "caution": "Some of these results are doubtful; see the notes after them.", "values": {"refractive_index_at_long_wavelengths": 2.96, "electronic_permittivity": 8.74, "refractive_index_at_589_nm": 3.37, "abbe_number": null, "onset_of_direct_absorption_at_1_per_μm_eV": 1.56, "onset_above_band_gap_eV": 0.03, "onset_of_direct_absorption_at_10_per_μm_eV": 2.69, "direct_absorption_at_589_nm_per_μm": 4.9, "efficiency_of_an_ideal_solar_cell_0.5_μm_thick_by_direct_absorption_percent": 29.8}, "structure": {"cell": {"a": 12.564}, "sites": [["In", "8c", 0.2207, 0.2207, 0.2207], ["In", "24d", 0.0403, 0.5604, 0.7216], ["Ge", "8c", 0.0997, 0.0997, 0.0997], ["Se", "8c", 0.4252, 0.4252, 0.4252], ["Se", "24d", 0.073, 0.7389, 0.1692]], "relaxed_in": "r²SCAN+rVV10", "starting_structure": "a calculated one from the Materials Project"}, "ground_state": {"method": "r²SCAN+rVV10", "program": "dft", "energy_above_hull_meV_per_atom": 6, "magnetic_order": "none"}, "notes_on_the_results": {"notes": ["Every transition is moved up by 0.36 eV, which makes the least direct gap 1.52 eV, as in HSE06. That is also its band gap.", "The transition across r²SCAN+rVV10's least direct gap, at Γ, is allowed: its Kane energy 2|p|²/m is 8.56 eV, as a mean over polarisations. That is summed over the 3 transitions within about 0.03 eV of the lowest.", "Up to 9 eV, the mean ε₂, smoothed by 0.1 eV, has a peak of 14 at 4.2 eV.", "Light of 589 nm lies above the direct gap, so the index there is the real part of a complex one, which we haven't tested and which can change fast with the wavelength. The index rises by 0.2324 from 656 to 486 nm, for an Abbe number of 10.2, which doesn't count, since the crystal absorbs at or near those wavelengths.", "Sunlight (AM1.5G) offers 28.2 mA/cm² above the band gap of 1.52 eV, of which a film 500 nm thick on a mirror, with no reflection at its front, absorbs 26.4. With only the radiative loss of a perfect absorber with that gap, a film's efficiency would be 29.8%.", "Spin–orbit coupling, which is left out, narrows the band gap by 0.11 eV, and may move the onsets by as much."]}, "run_times": {"this_property": ["HSE06 single point with band energies (72 atoms, 4 k-points, bands at 1 k-point): 60 s on 32 vCPUs (AMD EPYC).", "r²SCAN+rVV10 single point with independent-particle optics (72 atoms, 3×3×3 k-mesh, 870 bands, k·p interpolation between the k-points): 2.0 min on 16 vCPUs (AMD EPYC).", "r²SCAN+rVV10 single point with independent-particle optics (72 atoms, 3×3×3 k-mesh, 1 k-point for the optics, 108 empty bands): 1.8 min on 16 vCPUs (AMD EPYC).", "Together these used 92 vCPU-minutes."]}}